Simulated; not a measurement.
{"formula": "Zr", "space_group": "P6/mmm", "property": "surface energy and work function", "of": {"face": "(1 0 -1 1)", "termination": "Zr, with Zr at 0.43 Å and Zr at 0.85 Å beneath it as cut"}, "method": {"name": "r²SCAN on a slab", "program": "dft", "known_error": "In our r²SCAN tests, work functions were 0.2 eV too low on average and up to 0.7 (37 faces of 16 crystals), and five elements' mean surface energies within 21% of measurement; compounds' are untested."}, "notes": ["The surface stress is rough: in our test on one face of a metal, it went from 0.8 to 1.9 N/m with the mesh and the thickness.", "The cut breaks 36.8 Zr–Zr (2.91 to 3.31 Å) bonds per nm², for the two new faces together.", "The slab is bare and stoichiometric. A learned potential (PET-OMat) chose its cut and starting positions, from which r²SCAN relaxed it. A reconstruction may have been missed, and no other thickness was tried."], "structure": {"cell": {"a": 5.039, "c": 3.157}, "sites": [["Zr", "1a", 0, 0, 0], ["Zr", "2d", "1/3", "2/3", 0.5]], "relaxed_in": "r²SCAN", "starting_structure": "a calculated one from the Materials Cloud three-dimensional crystals database, as copied in the data set Massive Atomic Diversity", "slab": {"atoms": 18, "thickness_A": 15.3, "surface_cell": {"a": 5.04, "b": 5.95, "gamma": 64.9}}}, "values": {"surface_energy_J_per_m2": 1.82, "work_function_eV": 3.78, "tensile_surface_stress_averaged_over_directions_N_per_m": 2.1, "outer_atoms_move_out_from_slab_middle_A": {"Zr": -0.05}}, "measured": ["Measured on Zr (α (hcp), P63/mmc): mean surface energy 1.9 J/m².", "Measured on Zr (P63/mmc): work function 4.05 eV (photoelectric measurement).", "Measured on Zr (α, P63/mmc): work function 4.05 eV."], "ground_state": {"method": "r²SCAN", "program": "dft", "energy_above_hull_meV_per_atom": 0, "magnetic_order": "none"}, "run_times": {"this_property": ["The learned potential PET-OMat, first guess at the structure, which DFT may not use (3 atoms): 8 s on 4 vCPUs (AMD EPYC).", "The learned potential PET-OMat, screening and relaxations of candidate slabs, 3 runs (at most 112 atoms): from 29 s (1 face) to 86 s (11 faces) on 16 vCPUs, summing to 2.4 min.", "r²SCAN relaxation in a fixed cell, 5 runs (cell with vacuum): from 13 s (15 atoms, 64 k-points, 6 steps) to 44 s (30 atoms, 40 k-points, 5 steps) on 16 vCPUs (AMD EPYC), summing to 2.4 min.", "r²SCAN single point, 6 runs: from 10 s (6 atoms, 1,617 k-points) to 42 s (24 atoms, 108 k-points, cell with vacuum) on 16 vCPUs (AMD EPYC), summing to 2.3 min.", "r²SCAN single point, 4 runs: from 8 s (3 atoms, 2,541 k-points) to 30 s (15 atoms, 121 k-points, cell with vacuum) on 4 vCPUs (AMD EPYC), summing to 79 s.", "Together these used 2.0 vCPU-hours.", "These runs were for 5 cuts of its faces together."]}}